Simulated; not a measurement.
{"formula": "ScCoBi", "space_group": "F-43m", "property": "magnetic ground state among collinear orders", "method": {"name": "r²SCAN", "program": "dft", "known_error": "On metals of V to Ni other than oxides and halides in our tests, it told rightly whether a magnet has a net moment or is an antiferromagnet in 82 of 96, made strong magnets' net moments 14% too large on average, and gave moments to 13 of 22 that have no magnetic order. Its competing phases and elements may have used any of our builds. Put on one zero, their energies agreed within 0.13 meV per atom in nine of ten, but about one magnetic run in fifty ended in another state."}, "notes": ["The moments are spins alone, and a site's is that within a sphere whose radius is about 0.4 of its atom's shortest bond.", "The values with spin–orbit coupling rest on a further run, with no atom moved and the spins started along c. All the others leave it out.", "r²SCAN puts the magnetic metals Cr, Fe and Co too low in energy beside many of their compounds, so one that has been made can seem unstable, most of all where that element is among its competing phases.", "Plain r²SCAN's moments in the antiferromagnetic metals that we tested were about right where the measured ones are large, but 1 to 2 μB too high where those are about 2 μB or less. Plain r²SCAN also gives moments, small or large, to many metals that have no magnetic order."], "caution": "Some of these results are doubtful; see the notes after them.", "values": {"magnetic_order": "antiferromagnetic", "kind_of_order_is_decided_in_this_method": true, "net_moment_μB_per_formula_unit": 0.0, "site_moments_μB": {"Co": [1.11, -1.11]}, "with_spin_orbit": {"sizes_of_spin_moments_μB": {"Co": 1.13}}, "without_it_on_the_same_k_points": {"sizes_of_spin_moments_μB": {"Co": 1.15}}, "list_of_orders": [{"order": "the ground state's order (spins opposed in 2/3 of the Co–Co pairs at 4.42 Å and 1/3 at 6.25 Å)", "energy_meV_per_magnetic_atom": -24}, {"order": "spins opposed in 2/3 of the Co–Co pairs at 4.42 Å and none at 6.25 Å", "energy_meV_per_magnetic_atom": -22}, {"order": "parallel spins", "energy_meV_per_magnetic_atom": 0}, {"order": "spins opposed in half of the Co–Co pairs at 4.42 Å and all at 6.25 Å", "energy_meV_per_magnetic_atom": 8.3}]}, "structure": {"cell": {"a": 6.249}, "sites": [["Sc", "4a", 0, 0, 0], ["Co", "4c", 0.25, 0.25, 0.25], ["Bi", "4b", 0.5, 0.5, 0.5]], "relaxed_in": "r²SCAN", "starting_structure": "a calculated one from the Open Quantum Materials Database"}, "ground_state": {"method": "r²SCAN", "program": "dft", "energy_above_hull_meV_per_atom": 230}, "notes_on_the_results": {"notes": ["By their coarse meshes of k-points, the list's energies can be several meV off.", "Spins are opposed in 2/3 of the Co–Co pairs at 4.42 Å and in 1/3 at 6.25 Å.", "This is the lowest state found from five collinear starts. The list's distances and energies, per Co, are from rougher runs with fewer k-points, on the structure to which parallel spins first relaxed. With the two compared states relaxed and with the full k-points, this state lies 13.4 meV per Co below parallel spins. The list leaves out the state without moments, which lies at +63.", "Parallel spins gain 9.4 meV per Co by a distortion that changes the crystal's symmetry, to which an opposed order led, and the comparison allows for that.", "In its magnetic order, a distortion strains the crystal by up to 0.3%, which is averaged out in the structure that is given."]}}